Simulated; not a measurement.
{"formula": "Zn3TeS2", "space_group": "Cc", "property": "self-trapping of a carrier as a small polaron", "of": {"carrier": "electron"}, "method": {"name": "r²SCAN supercell at one k-point, searched from several distortions in PBEsol, with the carrier's self-interaction avoided by taking its energy from an orbital of the distorted, neutral cell and its forces from a run with a twentieth of it, and corrected for the cell's size", "program": "VASP 6.6.1, with our DFT code for the permittivities, and pydefect 0.10.1 for the correction", "known_error": "In 34 cases in oxides and halides, of which only three were free holes, it agreed with measurement on whether a carrier traps itself."}, "notes": ["A starting distortion around a single atom was calculated for Zn, and for no other element.", "Only a few of the crystal's bonds and sites were distorted, so a trap elsewhere isn't ruled out.", "The values leave out spin–orbit coupling.", "The remaining notes are on the crystal's structure and ground state.", "The gap in r²SCAN is typically 20 to 30% too narrow, by our tests."], "structure": {"cell": {"a": 6.892, "b": 11.947, "c": 6.883, "beta": 109.35}, "sites": [["Zn", "4a", 0, 0.0813, 0], ["Zn", "4a", 0.0364, 0.2355, 0.5024], ["Zn", "4a", 0.0448, 0.3992, 0.0326], ["Te", "4a", 0.4021, 0.0859, 0.1348], ["S", "4a", 0.4005, 0.2568, 0.6369], ["S", "4a", 0.4021, 0.4171, 0.1359]], "relaxed_in": "r²SCAN", "starting_structure": "a calculated one from the Alexandria database"}, "values": {"trapping_energy_eV": 0.0}, "ground_state": {"method": "r²SCAN", "program": "our DFT code", "energy_above_hull_meV_per_atom": 42, "magnetic_order": "none"}, "notes_on_the_results": {"notes": ["The supercell has 48 atoms, and its images lie 10.5 Å apart. In that cell, at one mean-value k-point, away from Γ, VASP relaxed four starting distortions with PBEsol, in which none bound the electron, and then the likeliest of them with r²SCAN. In r²SCAN, at that k-point, the undistorted cell's lowest empty orbital is 51% on Zn, 35% on S and 15% on Te, counting only what lies within spheres about the atoms, which would miss much of it if it is s-like.", "No self-trapped electron was found. Held on a single Zn (one with 3 S and 1 Te neighbours), it costs 0.83 eV more than a free electron at the conduction-band bottom, and is on the verge of spreading out. So the trapping energy is given as 0. A large polaron, wider than the cell, isn't ruled out."]}, "run_times": {"this_property": ["Our DFT code, r²SCAN single point (12 atoms, 36 k-points): 11 s on 4 vCPUs (Intel Xeon 6975P-C).", "Our DFT code, r²SCAN DFPT Γ-point phonons, permittivity and Born charges with their ground state (12 atoms, 4×4×4 k-mesh, further k-points of its own for the field's response): 1.8 min on 16 vCPUs (AMD EPYC).", "pydefect, finite-size charge corrections: 3 s on 4 vCPUs (AMD EPYC)."]}}